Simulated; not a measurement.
{"formula": "FeAsP", "space_group": "Pmn2_1", "property": "elastic stiffness", "method": {"name": "r²SCAN, from the stresses under strains of about 1% with the atoms relaxed, at 0 K", "program": "dft", "known_error": "In our tests of r²SCAN on semiconductors and insulators without moments, the bulk modulus was typically 6% from the measured one (167 crystals), and the shear modulus 4%, mostly too high (57)."}, "notes": ["The constants are the independent ones, in Voigt's notation, with x along a and y in the plane of a and b.", "The first three moduli are a polycrystal's, as Hill's means of Reuss's and Voigt's bounds, and they give the sound speeds and the Debye temperature. The hydrostatic bulk modulus is a single crystal's, in the limit of zero pressure. The minimum conductivity is Cahill's estimate of what vibrations alone would carry in the same solid fully disordered, at high temperature, and isn't the crystal's.", "An elastically stable crystal can still have unstable vibrations.", "The remaining notes are on the crystal's structure and ground state.", "r²SCAN puts the magnetic metals Cr, Fe and Co too low in energy beside many of their compounds, so one that has been made can seem unstable, most of all where that element is among its competing phases."], "values": {"bulk_modulus_GPa": 167, "shear_modulus_GPa": 145, "young_modulus_GPa": 338, "poisson_ratio": 0.16, "elastically_stable": true, "elastic_constants_GPa": {"C11": 291, "C12": 110, "C13": 30.8, "C22": 381, "C23": 74.7, "C33": 423, "C44": 184, "C55": 99.3, "C66": 177}, "density_g_per_cm3": 6.5, "hydrostatic_bulk_modulus_GPa": 165, "bulk_modulus_bounds_GPa": [165, 169], "shear_modulus_bounds_GPa": [140, 151], "universal_anisotropy_index": 0.42, "bulk_over_shear_modulus": 1.15, "young_moduli_along_x_y_z_GPa": [260, 330, 408], "linear_compressibilities_along_x_y_z_per_TPa": [2.67, 1.48, 1.91], "longitudinal_sound_speed_km_per_s": 7.45, "transverse_sound_speed_km_per_s": 4.73, "mean_sound_speed_km_per_s": 5.2, "debye_temperature_K": 646, "minimum_lattice_thermal_conductivity_W_per_m_K": 1.6}, "structure": {"cell": {"a": 2.797, "b": 5.095, "c": 5.797}, "sites": [["Fe", "2a", 0, 0.2327, 0], ["As", "2a", 0, 0.4207, 0.3725], ["P", "2a", 0, 0.0697, 0.6404]], "relaxed_in": "r²SCAN", "starting_structure": "a calculated one from the Alexandria database"}, "ground_state": {"method": "r²SCAN", "program": "dft", "energy_above_hull_meV_per_atom": 31, "magnetic_order": "none"}, "notes_on_the_results": {"notes": ["The remaining notes are on the crystal's structure and ground state.", "At its size, the gap in r²SCAN is typically 20 to 40% too narrow, by our tests, and can be under half the real one."]}, "run_times": {"this_property": ["r²SCAN relaxation in a fixed cell for the elastic constants, 6 runs (6 atoms, 600 k-points): from 15 s (4 steps) to 20 s (5 steps) on 16 vCPUs (AMD EPYC), summing to 1.8 min."]}}